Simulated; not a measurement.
{"formula": "Mg5(BO3)3F", "space_group": "Pnma", "property": "point defect", "of": {"defect": "Mg vacancy", "site": ["Mg", "8d", 0.1515, 0.6487, 0.4891]}, "method": {"name": "r²SCAN supercell at one k-point, searched from several starting structures in PBEsol, corrected for its size, and set against HSE06's band edges", "program": "VASP 6.6.1, with our DFT code for the band edges and the permittivity, and pydefect 0.10.1 for the correction", "known_error": "This sort of defect wasn't checked systematically, but donors' levels deeper than 0.1 eV were 0.4 eV from measured ones on average, and anion vacancies' 0.6 eV; formation energies were 0.5 eV off for Schottky and Frenkel pairs, nearly all in halides, and a like calculation of neutral oxygen vacancies was 0.8 eV off."}, "notes": ["Only the nearest neighbours are listed, so longer bonds may be left out.", "The remaining notes are on the crystal's structure and ground state.", "The gap in r²SCAN is typically 20 to 30% too narrow, by our tests."], "caution": "Some of these results are doubtful; see the notes after them.", "values": {"stable_charges": null, "transition_levels": null, "formation_energy_with_fermi_level_at_valence_band_top_eV": null, "formation_energy_with_fermi_level_in_mid_gap_eV": null}, "structure": {"cell": {"a": 10.046, "b": 14.822, "c": 4.528}, "sites": [["Mg", "4c", 0.0808, 0.25, 0.0027], ["Mg", "8d", 0.1312, 0.0571, 0.4996], ["Mg", "8d", 0.1515, 0.6487, 0.4891], ["B", "4c", 0.2223, 0.25, 0.4538], ["B", "8d", 0.0743, 0.576, 0.0354], ["O", "4c", 0.2537, 0.25, 0.7486], ["O", "8d", 0.0079, 0.1352, 0.8112], ["O", "8d", 0.0542, 0.5546, 0.7431], ["O", "8d", 0.1845, 0.5455, 0.194], ["O", "8d", 0.2007, 0.171, 0.2975], ["F", "4c", 0.4427, 0.25, 0.1849]], "relaxed_in": "r²SCAN", "starting_structure": "a calculated one from the Materials Project"}, "ground_state": {"method": "r²SCAN", "program": "our DFT code", "energy_above_hull_meV_per_atom": 0, "magnetic_order": "none"}, "notes_on_the_results": {"notes": ["Charges from +2 to −2 were calculated, in a supercell of 144 atoms whose images lie 9.1 Å apart. There, at one mean-value k-point, away from Γ, VASP relaxed 46 defect structures with PBEsol, and then, with r²SCAN, the best at each charge that the defect held. A relaxation stops, often at its first step in the second functional, once it is predicted to gain under 4 meV more in the first or 8 meV in the second, and that gain is counted. One that runs out of steps may have up to 50 meV left. The size correction (after Kumagai and Oba) uses a static permittivity of 6.5 to 7.2 by axis. Of three sites it is on the one that is lowest at a charge of −2, by 0.58 and 0.84 eV in PBEsol. Its other charges were started only there, and on another site its levels may differ.", "The band edges are HSE06's, by our DFT code, 7.3 eV apart. Aligned by the mean electrostatic potential, HSE06's valence-band top lies 0.90 eV below r²SCAN's, and its conduction-band bottom 0.21 eV above r²SCAN's, whose gap is 6.15 eV with the supercell's settings. Unless it is said below, a deep level stays put while those edges move, so its depth changes by that edge's shift.", "The defect's levels aren't settled, since at a charge of 0 a run didn't finish or didn't settle.", "The study goes on without counting those runs of the defect, so none of the numbers below is settled. As the Fermi level rises through the gap, the defect's charge goes from +2 to −1, then −2. (+2/−1) isn't settled: at a charge of 0, a state that holds its hole may be missing. The charge of +2 may not be stable at all, since the state at a charge of 0 may lie lower. (−1/−2) lies 3.08 eV above the valence-band top and 4.19 eV below the conduction-band bottom: its hole traps itself on a single O (one with 1 B and 2 Mg neighbours). That comes from the closed shell's own orbital, counted from the band edge, which avoids the self-interaction that spreads such a carrier. This level moves with that edge, so HSE06's shift is no part of its depth.", "At a charge of −2, its nearest F (at first 1.98 Å away) moves about 0.05 Å outwards, and its 5 nearest O (at first 2.05 to 2.11 Å away) move about 0.2 Å outwards. At a charge of +2, one O atom nearby moves 2.1 Å, into the empty site, and then has 1 O at 1.35 Å. At a charge of −1 the defect has the trapped hole. 75% of its orbital is on one O, with 20% in all on two more O nearby. The first O's bond to B, of 1.37 Å, lengthens by 0.04 Å, and its 2 bonds to Mg, of 2.00 Å, lengthen by 0.19 Å.", "Formation energy, not settled: 0.78 eV with the Fermi level in mid-gap (3.60 eV at the valence-band top and −6.49 eV at the conduction-band bottom), under the conditions of growth that favour the defect most, with a chemical potential, counted from the element at 0 K, of −5.05 eV for Mg, in equilibrium with O₂ gas at 1000 K and 1 bar, solid Mg₃(BO₃)F₃ from the Materials Project and solid Mg₂B₂O₅ from the Materials Project. Under the conditions that favour it least, it costs 3.68 eV more. Where the energy is below zero, the defect would form until it had moved the Fermi level.", "At a charge of −1 the defect can capture an electron from the conduction-band bottom, which frees 4.19 eV. Its luminescence isn't settled, since its levels aren't, so these numbers are only for information. The atoms then move, by 1.7 amu^½ Å in mass-weighted distance, and give 1.39 eV to phonons, so the emission peaks at 2.80 eV. Of that relaxation, 0.39 eV is the correction for the cell's size, mostly for the ions' polarisation beyond it. The motion and its forces are only those within the cell. By the forces that set off that motion, the phonons' mean energy is 94 meV, and so the Huang–Rhys factor is 15. That makes the band 0.85 eV wide at half its height in the cold, and 0.87 eV at 300 K. The two states' parabolas cross 1.4 eV up, which is the classical barrier to capture without light. Any error in HSE06's gap passes into these energies.", "At a charge of +2 and 0 at least one starting structure didn't settle, or rearranged the whole cell, and is left out. At a charge of 0 or above, the vacancy's holes can bond the anions around it in many ways. So further starting structures brought those anions together, or moved one towards the empty site. The most promising new structures, if any, were also relaxed in r²SCAN, and count where it finds them clearly lower. A still lower one isn't ruled out.", "These further numbers aren't settled. A state at a charge of 0 isn't counted, since this method can't put a further, loosely held hole on the same footing as the trapped first one. If it is counted, then by r²SCAN's own states, at +2, +1, 0, −1 and −2, without the trapped one, (+2/0) lies 0.43 eV above the valence-band top, and (0/−1) lies 1.37 eV above the valence-band top."]}, "run_times": {"this_property": ["Our DFT code, r²SCAN single point (72 atoms, 16 k-points): 11 s on 16 vCPUs (AMD EPYC).", "Our DFT code, HSE06 single point with band energies (72 atoms, 8 k-points, bands at 1 k-point): 3.1 min on 32 vCPUs (AMD EPYC).", "Our DFT code, r²SCAN single point with band energies (72 atoms, 32 k-points, bands at 4 k-points): 20 s on 16 vCPUs (AMD EPYC).", "Our DFT code, r²SCAN DFPT Γ-point phonons, permittivity and Born charges with their ground state (72 atoms, 16 k-points, further k-points of its own for the field's response): 5.1 min on 16 vCPUs (AMD EPYC).", "pydefect, finite-size charge corrections, 35 runs: 2 to 5 s each on 4 vCPUs (AMD EPYC), summing to 1.9 min.", "Its runs, timed or not, include those on the perfect crystal, and any on an element, but not those behind its hull of competing phases."]}}